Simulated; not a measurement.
{"formula": "La8PdGa2", "space_group": "C2/m", "property": "Bader charges", "method": {"name": "r²SCAN, with Bader's analysis of the density", "program": "our DFT code", "known_error": "In our tests on over 100 crystals, our DFT code's and VASP's mean charges of an element differed by 0.01 e in the median, and by about 0.3 e at most, in perchlorates, where our DFT code's match a calculation with all the electrons."}, "notes": ["Sites are numbered by element in the order of the structure's list, and are given only where an element's atoms differ by 0.05 e or more.", "A Bader charge is not an oxidation state: in a salt it's usually smaller, and in an alloy it also counts how the atoms share the space.", "Our own script averages the atoms' charges, and gives any maximum of the density on a bond between two like atoms of a non-metal or metalloid to those atoms.", "Electrons between the atoms, as in an electride, count as an atom's unless the density has a maximum there."], "structure": {"cell": {"a": 19.479, "b": 5.158, "c": 6.934, "beta": 104.39}, "sites": [["La", "4i", 0.091, 0, 0.4534], ["La", "4i", 0.1584, 0, 0.9691], ["La", "4i", 0.289, 0, 0.7047], ["La", "4i", 0.4803, 0, 0.2108], ["Pd", "2a", 0, 0, 0], ["Ga", "4i", 0.3182, 0, 0.2712]], "relaxed_in": "r²SCAN", "starting_structure": "a calculated one from the Alexandria database"}, "values": {"mean_charges_e": {"La": 0.69, "Pd": -1.97, "Ga": -1.76}, "charges_of_unlike_sites_e": {"La1": 0.57, "La2": 0.75, "La3": 0.75, "La4": 0.68}, "mean_basin_volumes_Å3": {"La": 29.8, "Pd": 32.7, "Ga": 33.2}}, "ground_state": {"method": "r²SCAN", "program": "our DFT code", "energy_above_hull_meV_per_atom": 29, "magnetic_order": "none"}, "run_times": {"this_property": ["Our DFT code, r²SCAN single point with Bader charges (11 atoms, 280 k-points): 22 s on 16 vCPUs (AMD EPYC)."]}}